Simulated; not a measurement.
{"material": "amorphous SiO₂/largely crystalline HfO₂ with an oxide layer of 75% Al and 25% V", "family": "dipole layers between amorphous silica and largely crystalline hafnia", "design": {"dopant": "V", "codopant": "Al", "share": 75}, "added_cations_1e14_per_cm2": {"Al": 5.44, "V": 1.81}, "method": "Learned potentials made this structure. NEP89 quenched the two films, and PET-MAD relaxed them, and then, with every mass set to 25 u, melted the middle of the stack at 5000 K, held it at 3200 K for 4.5 ps, cooled it to 1400 K in 9 ps and then to 100 K, and relaxed it. r²SCAN at 500 eV (PAW, Γ point, dipole correction) then relaxed it for up to 12 steps, towards 0.12 eV/Å. Atoms tagged 0 stayed where the potentials put them, and those tagged 2 moved as one body. The undoped stacks' and crystalline oxides' values were calculated beforehand in the DFT code, with the same PAW files. A threshold shift is the vacuum step of a blank, which is the same stack with a layer of HfO₂, less this stack's.", "check_against_measurements": "This method missed its check: for six elements, differences between mean shifts were 0.32 V off, where 0.25 was allowed and predicting no change gives 0.44. That supports a large change's direction, and not its size. The other quantities are unchecked. Measured with Al alone, in other stacks: +40 mV for each 10¹⁴/cm² (Suarez-Segovia et al., IEEE Electron Device Letters), and +0.12 V for 0.56 nm of its oxide (Zheng et al., IEEE Transactions on Electron Devices, 2022). No measured shift was compared for V.", "limits": "There is no silicon channel, gate metal or fixed charge, and the layer was put at the interface by hand. The potentials have no explicit long-range electrostatics. PET-MAD's energies favour large dipoles more than r²SCAN's do, so it probably exaggerates differences between layers. The slab's free faces can set its gap. The melt's height is fixed by an assumed volume for each oxide, which the added thickness mostly repeats.", "note": "This is one small glass. Its step scatters from glass to glass by 0.6 to 1.2 V, depending on the layer, so only the mean of many is a prediction. A state's shares are as the DFT code divides it among the atoms, and another division would give other shares.", "zero_of_the_shifts": "The blank only adds HfO₂ to HfO₂, which should shift nothing, yet its vacuum step lies 0.26 ± 0.05 V from that of the stack with no layer, for an unknown cause. So the zero of these shifts is unsure by about that much, and those from the blank were mostly more negative than the measured ones.", "threshold_shift_of_all_cells_V": {"mean": 0.284, "standard_error": 0.077, "cells": 127, "mean_from_the_stack_with_no_layer": 0.555}, "r2SCAN": {"vacuum_step_hafnia_less_silica_eV": -1.563, "slab_gap_eV": 1.598, "highest_filled_state_shares": {"O": 0.94, "Si": 0.0, "Hf": 0.02, "Al": 0.03, "V": 0.0}, "lowest_empty_state_shares": {"O": 0.25, "Si": 0.0, "Hf": 0.03, "Al": 0.0, "V": 0.72}, "threshold_shift_V": 1.015, "largest_force_left_eV_per_angstrom": 0.226, "dopants": {"Al": {"effective_coordination_number": 3.82, "oxygen_bond_angstrom": 1.766, "share_of_its_oxygens_on_Si": 0.48, "share_of_its_oxygens_on_Hf": 0.48}, "V": {"effective_coordination_number": 3.83, "oxygen_bond_angstrom": 1.733, "share_of_its_oxygens_on_Si": 0.11, "share_of_its_oxygens_on_Hf": 0.67}}, "Si_O_Si_bridges": 40, "oxygens_on_one_Si": 16, "O_O_bonds": 0}, "structure_from_the_learned_potentials": {"cell_angstrom": [10.5, 10.5, 29.0], "elements": "O O Si Si O O O O O Si O O O Si Si Si O O Si O Si O O Si O Si O Si O O O O O O O Si Si O Si O Si Si Si O O O Si Si O Si O O O O Si O O Si O O O O O O Si O O O O O Si O Hf O O O O Hf Hf Hf O O O O O Hf O Hf O Hf O O O O Hf Hf O O Hf O O O Hf Hf Hf O O O O Hf O O Hf O O Hf Hf O O O O O O O O Hf O Hf O O O O Hf O O O Hf Hf O Hf O O Hf O Al O Al O O O O O Al O V V O Al O Al O O Al O O O", "tags": "0101110001010011111010110011101101100000001000010100000110111011010100112212122211112121211122221212111212221122211211221221111211121221222112121111111111111111111111", "positions_angstrom": [[4.548, 9.423, 6.377], [9.852, 3.442, 9.452], [1.286, 8.733, 8.986], [0.716, 2.655, 9.852], [2.609, 2.001, 13.605], [3.314, 0.414, 10.224], [8.358, 1.677, 8.547], [8.595, 7.397, 7.84], [8.01, 4.345, 7.652], [4.575, 6.364, 10.448], [7.079, 8.586, 5.887], [2.192, 10.03, 15.149], [4.397, 6.359, 8.764], [4.321, 5.8, 7.267], [5.46, 8.84, 12.426], [7.06, 0.919, 12.048], [9.017, 8.552, 10.269], [8.825, 3.156, 16.547], [9.504, 5.658, 11.595], [0.946, 1.65, 8.529], [9.361, 7.331, 9.295], [2.76, 8.645, 8.298], [5.836, 1.24, 9.701], [3.215, 3.455, 13.854], [8.089, 6.135, 5.661], [7.242, 4.876, 6.308], [6.868, 8.364, 13.213], [4.278, 1.665, 9.84], [0.884, 1.523, 11.051], [6.336, 0.711, 5.405], [5.03, 7.787, 11.222], [3.047, 6.088, 10.929], [6.229, 2.314, 7.444], [8.626, 6.579, 12.594], [2.41, 4.519, 12.939], [0.662, 1.818, 6.918], [0.393, 9.435, 6.311], [3.767, 2.085, 8.379], [6.037, 2.273, 5.847], [2.039, 2.406, 6.342], [8.977, 3.139, 8.116], [6.831, 1.205, 8.445], [1.968, 0.258, 11.062], [0.237, 0.528, 6.012], [6.647, 10.227, 7.824], [4.456, 2.57, 5.706], [3.451, 2.866, 6.962], [3.845, 9.6, 15.046], [1.895, 8.942, 5.87], [1.931, 5.072, 11.473], [9.952, 2.892, 6.833], [6.951, 3.549, 5.335], [3.434, 4.455, 7.244], [9.718, 8.455, 5.718], [8.378, 7.651, 6.253], [4.104, 2.814, 10.916], [1.643, 3.884, 10.373], [3.227, 8.516, 6.724], [6.28, 8.626, 18.098], [0.593, 5.959, 11.712], [6.622, 5.931, 14.331], [3.613, 6.975, 6.397], [9.392, 4.125, 12.154], [5.565, 5.206, 10.981], [6.135, 9.835, 6.327], [8.981, 5.959, 10.09], [0.512, 7.299, 9.163], [10.016, 9.992, 12.99], [0.296, 9.447, 7.924], [5.799, 5.492, 6.701], [7.627, 7.026, 13.771], [1.042, 9.582, 10.356], [1.369, 0.052, 22.135], [5.204, 8.806, 21.656], [0.827, 7.509, 15.62], [0.001, 0.056, 23.608], [1.114, 6.976, 19.998], [9.206, 1.802, 23.235], [1.368, 7.052, 22.134], [9.206, 8.8, 23.238], [9.79, 5.186, 14.754], [9.101, 3.739, 19.287], [4.632, 0.473, 15.435], [6.406, 7.066, 20.085], [5.249, 7.055, 23.614], [8.583, 9.902, 14.591], [8.061, 0.052, 23.663], [5.195, 5.415, 19.567], [2.481, 1.802, 21.851], [10.351, 5.459, 19.379], [3.993, 6.967, 19.224], [3.339, 3.534, 15.482], [0.002, 7.055, 23.608], [8.061, 3.552, 23.662], [3.953, 8.801, 23.239], [6.618, 7.052, 22.14], [10.095, 0.437, 15.556], [10.454, 5.308, 21.651], [1.083, 0.696, 13.901], [7.729, 1.802, 21.852], [6.664, 2.461, 11.87], [9.418, 6.257, 17.498], [7.47, 3.456, 17.908], [1.369, 3.552, 22.134], [7.793, 7.172, 18.479], [8.06, 7.051, 23.665], [5.249, 0.054, 23.612], [7.73, 5.303, 21.851], [3.908, 10.407, 19.512], [4.589, 2.202, 16.329], [7.732, 8.801, 21.852], [5.25, 3.554, 23.614], [3.953, 5.302, 23.24], [1.315, 8.953, 17.942], [1.142, 3.512, 19.983], [3.954, 1.801, 23.241], [7.401, 10.358, 18.052], [6.726, 5.383, 18.131], [10.454, 8.806, 21.651], [5.203, 5.307, 21.657], [4.876, 3.744, 13.482], [0.001, 3.553, 23.606], [2.808, 3.553, 23.662], [8.858, 8.998, 18.509], [9.051, 6.848, 19.938], [10.291, 1.913, 19.547], [6.173, 3.461, 19.886], [6.618, 0.051, 22.14], [8.941, 1.228, 18.234], [3.535, 4.22, 19.347], [3.542, 2.215, 18.019], [2.809, 0.052, 23.663], [4.87, 8.668, 19.544], [10.454, 1.807, 21.649], [2.482, 8.802, 21.848], [6.454, 0.144, 19.982], [9.205, 5.302, 23.236], [6.617, 3.552, 22.14], [5.202, 1.807, 21.656], [4.958, 1.574, 19.574], [0.688, 0.135, 20.021], [2.808, 7.052, 23.661], [0.171, 8.736, 19.432], [2.481, 5.302, 21.85], [9.911, 1.801, 16.676], [5.82, 10.31, 11.872], [9.522, 9.846, 11.274], [4.37, 8.963, 13.642], [6.166, 1.688, 17.878], [7.749, 3.427, 14.11], [7.468, 10.246, 16.158], [0.804, 2.22, 17.796], [6.276, 4.263, 14.565], [1.46, 4.881, 17.854], [9.374, 3.782, 13.894], [2.196, 3.563, 18.499], [8.57, 7.691, 14.984], [1.915, 8.578, 16.372], [8.294, 0.525, 11.084], [5.414, 3.618, 11.696], [6.04, 3.602, 16.183], [2.138, 10.231, 12.524], [9.909, 6.627, 15.785], [7.534, 0.653, 13.59], [3.694, 8.496, 16.217], [10.468, 2.512, 14.187]]}, "structure_after_r2SCAN": {"cell_angstrom": [10.5, 10.5, 29.0], "elements": "O O Si Si O O O O O Si O O O Si Si Si O O Si O Si O O Si O Si O Si O O O O O O O Si Si O Si O Si Si Si O O O Si Si O Si O O O O Si O O Si O O O O O O Si O O O O O Si O Hf O O O O Hf Hf Hf O O O O O Hf O Hf O Hf O O O O Hf Hf O O Hf O O O Hf Hf Hf O O O O Hf O O Hf O O Hf Hf O O O O O O O O Hf O Hf O O O O Hf O O O Hf Hf O Hf O O Hf O Al O Al O O O O O Al O V V O Al O Al O O Al O O O", "tags": "0101110001010011111010110011101101100000001000010100000110111011010100112212122211112121211122221212111212221122211211221221111211121221222112121111111111111111111111", "positions_angstrom": [[4.548, 9.423, 6.377], [9.853, 3.432, 9.45], [1.286, 8.733, 8.986], [0.734, 2.674, 9.816], [2.719, 1.939, 14.17], [3.275, 0.293, 10.074], [8.358, 1.677, 8.547], [8.595, 7.397, 7.84], [8.01, 4.345, 7.652], [4.578, 6.263, 10.422], [7.079, 8.586, 5.887], [2.183, 9.66, 14.975], [4.397, 6.359, 8.764], [4.321, 5.8, 7.267], [5.531, 8.71, 12.335], [7.105, 0.832, 11.964], [8.99, 8.428, 10.315], [8.625, 2.977, 16.171], [9.482, 5.45, 11.522], [0.946, 1.65, 8.529], [9.358, 7.259, 9.291], [2.76, 8.645, 8.298], [5.821, 1.199, 9.688], [3.12, 3.524, 13.947], [8.089, 6.135, 5.661], [7.242, 4.876, 6.308], [6.968, 8.251, 13.096], [4.251, 1.566, 9.806], [0.939, 1.574, 11.027], [6.336, 0.711, 5.405], [5.133, 7.66, 11.139], [3.061, 6.05, 11.0], [6.229, 2.314, 7.444], [8.437, 6.201, 12.491], [2.232, 4.302, 12.859], [0.662, 1.818, 6.918], [0.393, 9.435, 6.311], [3.767, 2.085, 8.379], [6.037, 2.273, 5.847], [2.039, 2.406, 6.342], [8.977, 3.139, 8.116], [6.831, 1.205, 8.445], [1.98, 0.291, 11.002], [0.237, 0.528, 6.012], [6.647, 10.227, 7.824], [4.456, 2.57, 5.706], [3.451, 2.866, 6.962], [3.86, 9.301, 14.924], [1.895, 8.942, 5.87], [1.895, 5.032, 11.429], [9.952, 2.892, 6.833], [6.951, 3.549, 5.335], [3.434, 4.455, 7.244], [9.718, 8.455, 5.718], [8.378, 7.651, 6.253], [4.008, 2.607, 10.979], [1.678, 3.92, 10.247], [3.227, 8.516, 6.724], [6.098, 8.352, 17.728], [0.538, 5.892, 11.675], [6.487, 5.931, 14.372], [3.613, 6.975, 6.397], [9.533, 3.897, 12.105], [5.495, 5.03, 10.903], [6.135, 9.835, 6.327], [8.999, 5.841, 10.02], [0.512, 7.299, 9.163], [10.13, 9.883, 12.851], [0.296, 9.447, 7.924], [5.799, 5.492, 6.701], [7.592, 6.846, 13.683], [0.995, 9.602, 10.363], [1.092, -0.248, 21.746], [4.926, 8.507, 21.267], [0.977, 7.068, 15.326], [-0.277, -0.244, 23.219], [0.877, 6.682, 19.639], [8.929, 1.502, 22.846], [1.091, 6.753, 21.745], [8.929, 8.501, 22.849], [9.81, 4.952, 14.592], [8.905, 3.458, 18.964], [4.596, 0.174, 15.305], [6.162, 6.79, 19.699], [4.972, 6.756, 23.225], [8.569, 9.651, 14.374], [7.783, -0.248, 23.274], [4.988, 5.129, 19.162], [2.203, 1.502, 21.462], [10.111, 5.184, 19.046], [3.776, 6.666, 18.822], [3.318, 3.86, 15.52], [-0.276, 6.755, 23.219], [7.783, 3.253, 23.273], [3.676, 8.501, 22.85], [6.34, 6.753, 21.751], [10.039, 0.061, 15.442], [10.176, 5.008, 21.262], [1.098, 0.499, 13.937], [7.451, 1.503, 21.462], [6.622, 2.351, 11.818], [9.302, 6.059, 17.206], [7.274, 3.106, 17.598], [1.091, 3.253, 21.745], [7.583, 6.913, 18.126], [7.783, 6.752, 23.276], [4.972, -0.246, 23.223], [7.452, 5.004, 21.462], [3.662, 10.101, 19.112], [4.317, 2.011, 15.947], [7.454, 8.502, 21.463], [4.972, 3.254, 23.225], [3.675, 5.002, 22.851], [1.149, 8.608, 17.62], [0.955, 3.217, 19.589], [3.676, 1.501, 22.852], [7.184, 10.108, 17.683], [6.592, 5.087, 17.809], [10.177, 8.507, 21.262], [4.925, 5.007, 21.268], [4.751, 3.718, 13.411], [-0.277, 3.254, 23.217], [2.531, 3.253, 23.273], [8.648, 8.762, 18.175], [8.798, 6.571, 19.608], [10.085, 1.637, 19.132], [5.929, 3.155, 19.512], [6.341, -0.248, 21.751], [8.656, 1.066, 17.85], [3.309, 3.952, 18.913], [3.292, 1.907, 17.618], [2.531, -0.248, 23.274], [4.644, 8.376, 19.127], [10.176, 1.507, 21.26], [2.205, 8.503, 21.459], [6.194, -0.16, 19.604], [8.928, 5.002, 22.847], [6.34, 3.253, 21.751], [4.925, 1.508, 21.267], [4.695, 1.265, 19.177], [0.448, -0.149, 19.626], [2.53, 6.752, 23.272], [-0.056, 8.451, 19.065], [2.204, 5.003, 21.46], [9.797, 1.686, 16.182], [5.878, 10.197, 11.832], [9.588, 9.786, 11.159], [4.41, 8.702, 13.512], [5.912, 1.378, 17.504], [7.606, 3.555, 13.847], [7.304, 9.858, 15.806], [0.616, 1.995, 17.391], [6.123, 4.246, 14.496], [1.172, 4.644, 17.472], [9.28, 3.572, 13.841], [1.963, 3.334, 18.062], [8.673, 7.464, 14.774], [1.927, 8.198, 16.156], [8.336, 0.458, 10.979], [5.333, 3.47, 11.669], [5.892, 3.321, 15.954], [2.295, 10.404, 12.481], [9.956, 6.413, 15.586], [7.677, 0.609, 13.471], [3.711, 8.187, 16.088], [10.376, 2.252, 14.365]]}, "run_times": ["melt and quench of 2 cells with the learned potential PET-MAD, 64 runs (166 atoms): 2,394 to 5,449 s each on 4 vCPUs (AMD EPYC, Intel Xeon).", "r²SCAN relaxation, 128 runs (166 atoms): 111 to 646 s each on 16 vCPUs (AMD EPYC, Intel Xeon).", "HSE06 single point, 4 runs (166 atoms): 408 to 1,117 s each on 16 vCPUs (AMD EPYC, Intel Xeon)."]}